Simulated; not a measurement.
{"formula": "Ag2CuCdCl6", "space_group": "P1", "property": "magnetic ground state among collinear orders", "method": {"name": "r²SCAN", "program": "dft", "known_error": "On insulators without a U in our tests, it told rightly whether a magnet has a net moment or is an antiferromagnet in 124 of 135, missed measured ordered moments by 0.4 μB on average, and gave an order to 9 of 22 that really have none. Its competing phases and elements may have used any of our builds. Put on one zero, their energies agreed within 0.13 meV per atom in nine of ten, but about one magnetic run in fifty ended in another state."}, "notes": ["The moments are spins alone, and a site's is that within a sphere whose radius is about 0.4 of its atom's shortest bond.", "A label such as Cl1 counts that element's sites, in the structure's order.", "r²SCAN binds monovalent Cu in halides too weakly against divalent Cu and the metal, by 0.3 to 0.5 eV for each Cu atom in our tests against measurement. So it makes the real CuCl, CuBr and CuI unstable, and halides with less Cu too stable."], "caution": "Some of these results are doubtful; see the notes after them.", "structure": {"cell": {"a": 6.554, "b": 6.605, "c": 6.796, "alpha": 62.65, "beta": 90.08, "gamma": 63.8}, "sites": [["Ag", "1a", 0, 0, 0], ["Ag", "1a", 0.4814, 0.0222, 0.5026], ["Cu", "1a", 0.199, 0.5796, 0.6312], ["Cd", "1a", 0.7009, 0.5771, 0.1369], ["Cl", "1a", 0.0935, 0.4689, 0.3847], ["Cl", "1a", 0.3025, 0.7131, 0.8555], ["Cl", "1a", 0.4204, 0.7237, 0.3886], ["Cl", "1a", 0.5912, 0.0541, 0.8761], ["Cl", "1a", 0.8129, 0.1015, 0.347], ["Cl", "1a", 0.9669, 0.4545, 0.8554]], "relaxed_in": "r²SCAN", "starting_structure": "a calculated one from the Alexandria database"}, "values": {"magnetic_order": "antiferromagnetic", "kind_of_order_is_decided_in_this_method": true, "net_moment_μB_per_formula_unit": 0.0, "site_moments_μB": {"Cu": [0.54, -0.54], "Cl1": [0.07, -0.07], "Cl2": [0.07, -0.07], "Cl3": [0.06, -0.06], "Cl6": [0.07, -0.07]}, "list_of_orders": [{"order": "the ground state's order (spins opposed in none of the Cu–Cu pairs at 6.55 Å, all at 6.61 Å and all at 6.80 Å)", "energy_meV_per_magnetic_atom": -2.4}, {"order": "spins opposed in all of the Cu–Cu pairs at 6.55 Å, none at 6.61 Å and all at 6.80 Å", "energy_meV_per_magnetic_atom": -1.4}, {"order": "spins opposed in all of the Cu–Cu pairs at 6.55 Å, all at 6.61 Å and all at 6.80 Å", "energy_meV_per_magnetic_atom": -1.4}, {"order": "spins opposed in none of the Cu–Cu pairs at 6.55 Å, none at 6.61 Å and all at 6.80 Å", "energy_meV_per_magnetic_atom": -1.1}, {"order": "parallel spins", "energy_meV_per_magnetic_atom": 0}]}, "ground_state": {"method": "r²SCAN", "program": "dft", "energy_above_hull_meV_per_atom": 44}, "notes_on_the_results": {"notes": ["By their coarse meshes of k-points, the list's energies can be several meV off.", "Spins are parallel out to 6.55 Å, and opposed in all of the Cu–Cu pairs at 6.61 Å and in all at 6.80 Å. The spins form alternating (011) layers, 5.5 Å apart. With its spins parallel, the net moment is 1.00 μB per formula unit, which counts the spin outside the spheres too.", "This is the lowest state found from nine collinear starts. The list's distances and energies, per Cu, are from rougher runs with fewer k-points, on the structure relaxed from parallel spins. With the full k-points, and relaxed only where that promised a gain, this state lies 2.5 meV per Cu below parallel spins. Relaxing this order promised next to no gain, so its structure is the one to which the parallel start relaxed. The list leaves out further states, from −1.0 up.", "Without a U, the gap in r²SCAN of a compound with moments on an open d shell can be several times too narrow."]}}